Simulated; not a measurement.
{"material": "amorphous Ge₂₄In₂₀Te₅₆", "nominal_atomic_percent": {"Ge": 24.0, "In": 20.0, "Te": 56.0}, "how_its_cells_were_made": "A learned potential (a NEP) cooled 6 melts of about 100 atoms (starting temperature 1200 K) at 0.7 to 2.1 K/ps, under 0.3 GPa, and another, PET-MAD, annealed them. VASP, in r²SCAN+rVV10 without spin, then relaxed each glass's atoms and volume at 0 K. The melts were cooled under a load, which was chosen to bring six trial glasses near their measured densities. So fast a quench leaves more disorder than a real glass has, and the composition may really crystallise or unmix.", "cell": "Number 1 of 6. One cell's values scatter about the glass's.", "atoms_in_the_cell": {"Ge": 24, "In": 20, "Te": 56}, "structure": {"method": "A learned potential's quench, last relaxed in r²SCAN+rVV10 by our DFT code.", "cubic_cell_side_angstrom": 14.848, "positions_angstrom": {"Ge": [[7.29, 5.28, 13.72], [3.99, 9.99, 2.99], [2.27, 12.69, 9.31], [12.65, 0.76, 0.93], [1.29, 3.49, 4.45], [6.31, 2.81, 14.66], [5.51, 11.48, 10.93], [1.03, 7.42, 3.54], [10.72, 7.3, 14.14], [4.67, 8.75, 5.04], [7.94, 11.68, 10.3], [8.88, 0.66, 1.46], [12.19, 5.61, 4.28], [14.51, 6.14, 1.87], [14.29, 2.38, 11.84], [7.79, 11.63, 3.88], [6.75, 5.72, 9.53], [14.5, 3.7, 2.5], [8.49, 1.82, 3.92], [2.5, 8.84, 11.16], [8.32, 8.71, 5.98], [6.05, 3.69, 8.29], [1.3, 14.38, 5.65], [11.28, 10.78, 4.87]], "In": [[4.8, 1.87, 5.06], [3.21, 11.27, 14.13], [6.76, 14.34, 12.92], [13.41, 10.34, 9.57], [0.88, 9.9, 5.75], [14.53, 9.17, 13.93], [8.17, 10.1, 14.82], [12.6, 6.42, 10.22], [7.07, 5.87, 2.5], [8.71, 13.76, 6.63], [11.12, 14.54, 12.14], [0.86, 12.47, 2.04], [1.97, 1.78, 8.62], [8.86, 9.08, 10.15], [13.5, 0.01, 9.04], [11.61, 13.24, 3.96], [3.65, 3.76, 11.5], [11.96, 11.72, 0.05], [10.03, 4.48, 7.77], [3.08, 5.53, 0.41]], "Te": [[0.46, 6.35, 14.14], [7.92, 14.08, 9.25], [6.24, 10.67, 5.98], [8.88, 12.49, 12.69], [12.04, 5.38, 12.74], [4.36, 13.68, 11.69], [13.38, 13.86, 13.78], [12.11, 3.16, 3.46], [12.09, 7.08, 2.1], [12.79, 4.38, 8.26], [11.26, 8.49, 8.8], [2.78, 8.02, 6.67], [6.74, 8.11, 8.49], [4.85, 6.26, 11.21], [0.19, 11.9, 7.69], [9.84, 12.96, 1.65], [9.49, 9.47, 3.36], [14.02, 14.43, 3.18], [2.52, 1.08, 3.65], [6.35, 6.73, 5.07], [9.11, 5.14, 10.35], [3.59, 2.86, 14.2], [13.9, 10.35, 1.64], [6.17, 3.19, 2.83], [11.88, 12.7, 9.88], [11.8, 1.91, 10.42], [9.79, 11.16, 6.99], [11.93, 9.69, 12.86], [9.86, 5.99, 5.38], [1.1, 4.06, 10.28], [2.58, 13.72, 0.33], [13.07, 8.95, 5.48], [8.42, 7.84, 12.68], [2.6, 9.03, 1.07], [14.53, 5.98, 5.51], [6.33, 0.13, 0.76], [2.92, 5.42, 3.24], [2.52, 11.76, 4.3], [8.03, 2.55, 7.04], [3.45, 14.4, 7.49], [3.75, 3.76, 6.93], [9.2, 5.18, 0.83], [0.22, 8.04, 9.7], [1.08, 10.95, 12.22], [9.98, 1.72, 14.1], [7.7, 2.03, 12.14], [6.74, 14.6, 4.64], [0.85, 0.16, 10.88], [5.6, 6.89, 0.29], [5.97, 11.26, 1.92], [10.85, 0.43, 5.71], [14.67, 2.36, 0.27], [5.38, 9.93, 13.01], [5.34, 1.93, 10.12], [14.58, 1.5, 6.82], [3.84, 10.38, 9.17]]}}, "density": {"method": "The volume that VASP's r²SCAN+rVV10 gave after the learned potential's quench.", "known_error": "It was about 4% under the measured density in 32 chalcogenide glasses and films.", "g_per_cm3": 5.67}, "thermal_conductivity": {"method": "Calculated by the harmonic theory of Allen and Feldman, in r²SCAN+rVV10 without spin, by our plane-wave PAW DFT code. That relaxed the cell's atoms again at its volume, to 0.003 eV/Å, and found its force constants by perturbation theory, at 300 eV and Γ. They were interpolated to 4×4×4 wavevectors, with the long-ranged forces of the Born charges. A mode's diffusivity sums its couplings to the others by the heat flux, and we gave that sum's delta function a Gaussian's standard deviation of 0.32 meV, which is four spacings of the lower half of the modes. The modes have Bose–Einstein statistics, and the structure is frozen at every temperature. Anharmonicity, the long free paths of sound waves, any electrons' heat and a film's interfaces are left out.", "known_error": "It usually reads low, and it failed its check on changes. For about 35 chalcogenide glasses and films at room temperature, it gave a median of about 0.75 of the measured value, and 0.6 to 1.15 for eight in ten. Most bulk selenides read about 0.7, as did Ge₂Sb₂Te₅, the best-measured film, while one laboratory's films and two Te-rich glasses mostly read high. It followed the changes among bulk Ge–Ga–Se glasses, but among like tellurides it did worse than assuming none. Other temperatures are unchecked, and many such glasses soften or crystallise below 600 K.", "at_300_k_w_per_m_k": 0.143, "along_x_y_and_z_at_300_k_w_per_m_k": [0.154, 0.136, 0.137], "by_temperature_w_per_m_k": {"100 K": 0.133, "150 K": 0.139, "200 K": 0.141, "250 K": 0.142, "300 K": 0.143, "400 K": 0.143, "500 K": 0.144, "600 K": 0.144}}, "dielectric_response": {"method": "Perturbation theory in r²SCAN+rVV10 by our DFT code, on one shifted k-point, with the ions' part from the harmonic modes at Γ. One soft mode can dominate that part in a cell.", "known_error": "These weren't checked against measurements, and defect levels in a quenched cell's gap can inflate them. In 99 chalcogenide cells the electronic constant was a median 6% above that of a method in VASP, and the static one 9%. In this cell, the program warned that the k-points may be too few for this response.", "electronic_dielectric_constant": 15.0, "static_dielectric_constant": 29.3, "mean_born_charges_e": {"Ge": 2.0, "In": 3.03, "Te": -1.94}}, "notes_on_the_results": {"remarks": ["2 of the 6 melts showed Bragg peaks at first, and ended amorphous only when cooled again, faster."]}, "run_times": ["r²SCAN+rVV10 relaxation, perturbation theory with a field and Allen–Feldman sums in our DFT code (100 atoms): 2,886 s on 16 vCPUs (AMD EPYC)."]}